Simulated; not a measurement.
{"formula": "Sr2CeO4", "space_group": "Pbam", "property": "dielectric response", "method": {"name": "r²SCAN perturbation theory, at 0 K", "program": "dft", "known_error": "In our tests against measurements, in r²SCAN, electronic permittivities under 5, in transition metals' compounds, were typically 10% off (4 crystals), and static ones under 20 were 4% off (85, mostly measured at room temperature)."}, "notes": ["The indices and the reflectance, at normal incidence, hold well below the gap and above the vibrations, and the polarisability is by Clausius and Mossotti's relation. A single permittivity is a mean over directions, and the single index and the reflectance follow from the mean electronic permittivity. The principal indices are listed lowest first, and the birefringence is their spread.", "Tensors have x along a and y in the plane of a and b, and a Born tensor is that of the atom at its site's listed position, with a row for each direction of the field. An element's sites are numbered in the structure's order.", "The listed frequencies are harmonic, at Γ and transverse, with each degenerate set given once. Stability away from Γ wasn't calculated.", "The remaining notes are on the crystal's structure and ground state.", "The gap in r²SCAN is typically 20 to 30% too narrow, by our tests."], "structure": {"cell": {"a": 6.118, "b": 10.336, "c": 3.617}, "sites": [["Sr", "4g", 0.0637, 0.3207, 0], ["Ce", "2b", 0, 0, 0.5], ["O", "4g", 0.2267, 0.0431, 0], ["O", "4h", 0.1434, 0.8058, 0.5]], "relaxed_in": "r²SCAN", "starting_structure": "a calculated one from the Materials Project"}, "values": {"static_permittivity": 15.2, "electronic_permittivity": 4.08, "ionic_permittivity": 11.1, "refractive_index": 2.02, "principal_refractive_indices": [1.961, 2.021, 2.074], "birefringence": 0.113, "reflectance_below_the_gap": 0.114, "electronic_polarisability_Å3_per_formula_unit": 13.8, "static_permittivity_tensor": [[12.4, 0, 0], [0, 16.0, 0], [0, 0, 17.3]], "electronic_permittivity_tensor": [[3.85, 0, 0], [0, 4.08, 0], [0, 0, 4.3]], "born_charges_e": [{"site": "Sr", "mean": 2.45, "tensor": [[2.77, 0.1, 0], [0.48, 2.37, 0], [0, 0, 2.22]]}, {"site": "Ce", "mean": 4.67, "tensor": [[3.47, -0.42, 0], [-0.51, 4.78, 0], [0, 0, 5.77]]}, {"site": "O1", "mean": -2.46, "tensor": [[-2.45, -0.4, 0], [-0.33, -1.84, 0], [0, 0, -3.1]]}, {"site": "O2", "mean": -2.33, "tensor": [[-2.06, 0.45, 0], [0.52, -2.92, 0], [0, 0, -2.0]]}], "infrared_active_frequencies_cm-1": [81, 99, 123, 128, 162, 173, 204, 246, 262, 286, 294, 306, 337, 349, 393, 415, 520], "permittivity_that_each_adds": [0.46, 0.01, 0.15, 0.1, 0.95, 0.52, 0.89, 0.68, 4.13, 0.32, 0.4, 0.09, 1.02, 1.1, 0.02, 0.31, 0.0], "other_optical_frequencies_cm-1": [93, 93, 107, 109, 115, 146, 151, 202, 214, 236, 254, 264, 267, 288, 301, 303, 312, 375, 391, 458, 545, 565], "highest_polar_longitudinal_frequency_cm-1": 555}, "ground_state": {"method": "r²SCAN", "program": "dft", "energy_above_hull_meV_per_atom": 0, "magnetic_order": "none"}, "notes_on_the_results": {"notes": ["Of the 11.1 that the ions add to the mean permittivity, 4.13 comes from the vibration at 262 cm⁻¹ (kinetic energy 85% O), 1.10 from that at 349 cm⁻¹ (87% O and 11% Ce) and 1.02 from that at 337 cm⁻¹ (86% O and 12% Ce). The lowest vibration that adds 0.1 or more is at 81 cm⁻¹ (63% Ce, 21% O and 16% Sr), and adds 0.46. The polar vibrations' mean frequency, weighted by what each adds and taken over inverse squares, is 206 cm⁻¹.", "The lowest optical vibration's kinetic energy is 63% Ce, 21% O and 16% Sr, and the highest one's 98% O.", "The structure's symmetry forbids piezoelectricity."]}, "run_times": {"this_property": ["r²SCAN DFPT Γ-point phonons, permittivity and Born charges with their ground state (14 atoms, 72 k-points, 96-point k-mesh for the field's response in a reduced basis, 384-point k-mesh for the sum of the electric susceptibility): 3.5 min on 16 vCPUs (AMD EPYC)."]}}